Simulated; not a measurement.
{"material": "amorphous SiO₂/largely crystalline HfO₂ with an oxide layer of 75% Li and 25% Th", "family": "dipole layers between amorphous silica and largely crystalline hafnia", "design": {"dopant": "Th", "codopant": "Li", "share": 75}, "added_cations_1e14_per_cm2": {"Li": 5.44, "Th": 1.81}, "method": "Learned potentials made this structure. NEP89 quenched the two films, and PET-MAD relaxed them, and then, with every mass set to 25 u, melted the middle of the stack at 5000 K, held it at 3200 K for 4.5 ps, cooled it to 1400 K in 9 ps and then to 100 K, and relaxed it. r²SCAN at 500 eV (PAW, Γ point, dipole correction) then relaxed it for up to 12 steps, towards 0.12 eV/Å. Atoms tagged 0 stayed where the potentials put them, and those tagged 2 moved as one body. The undoped stacks' and crystalline oxides' values were calculated beforehand in the DFT code, with the same PAW files. A threshold shift is the vacuum step of a blank, which is the same stack with a layer of HfO₂, less this stack's.", "check_against_measurements": "This method missed its check: for six elements, differences between mean shifts were 0.32 V off, where 0.25 was allowed and predicting no change gives 0.44. That supports a large change's direction, and not its size. The other quantities are unchecked. No measured shift was compared for Li. No measured shift was compared for Th.", "limits": "There is no silicon channel, gate metal or fixed charge, and the layer was put at the interface by hand. The potentials have no explicit long-range electrostatics. PET-MAD's energies favour large dipoles more than r²SCAN's do, so it probably exaggerates differences between layers. The slab's free faces can set its gap. The melt's height is fixed by an assumed volume for each oxide, which the added thickness mostly repeats.", "note": "This is one small glass. Its step scatters from glass to glass by 0.6 to 1.2 V, depending on the layer, so only the mean of many is a prediction. A state's shares are as the DFT code divides it among the atoms, and another division would give other shares.", "zero_of_the_shifts": "The blank only adds HfO₂ to HfO₂, which should shift nothing, yet its vacuum step lies 0.26 ± 0.05 V from that of the stack with no layer, for an unknown cause. So the zero of these shifts is unsure by about that much, and those from the blank were mostly more negative than the measured ones.", "threshold_shift_of_all_cells_V": {"mean": -0.895, "standard_error": 0.072, "cells": 128, "mean_from_the_stack_with_no_layer": -0.631}, "r2SCAN": {"vacuum_step_hafnia_less_silica_eV": -1.346, "slab_gap_eV": 4.497, "highest_filled_state_shares": {"Si": 0.03, "O": 0.95, "Hf": 0.0, "Li": 0.01, "Th": 0.01}, "lowest_empty_state_shares": {"Si": 0.0, "O": 0.4, "Hf": 0.6, "Li": 0.0, "Th": 0.0}, "threshold_shift_V": -0.746, "largest_force_left_eV_per_angstrom": 0.098, "dopants": {"Li": {"effective_coordination_number": 3.51, "oxygen_bond_angstrom": 2.018, "share_of_its_oxygens_on_Si": 0.53, "share_of_its_oxygens_on_Hf": 0.63}, "Th": {"effective_coordination_number": 7.52, "oxygen_bond_angstrom": 2.427, "share_of_its_oxygens_on_Si": 0.25, "share_of_its_oxygens_on_Hf": 0.75}}, "Si_O_Si_bridges": 43, "oxygens_on_one_Si": 11, "O_O_bonds": 0}, "structure_from_the_learned_potentials": {"cell_angstrom": [10.5, 10.5, 28.0], "elements": "Si O Si Si Si O O O O Si O O Si O O O O O Si O O Si O O Si Si O Si O Si O O O O Si O O Si O Si O O O Si Si O Si Si Si O Si O O O Si O O O O O O O O Si O O O O O Si O O O Hf Hf Hf Hf Hf Hf O Hf O Hf O O O O O Hf Hf O O O O Hf O O O Hf O O O O O Hf O O O O Hf Hf Hf Hf O O O O O O O O Hf O Hf O O O Hf O O O O Hf O O O O Hf O Hf O O Hf O Li O Th O Li O O O Li Li Li Th O O Li", "tags": "111101100011101111100011001001100010010001111001001111000110010000110111121221211111212122211222211112121211212212112211112112211122112222221222111111111111111", "positions_angstrom": [[9.174, 9.035, 11.842], [8.058, 10.051, 11.302], [3.214, 6.364, 15.456], [2.175, 7.09, 9.671], [8.864, 7.868, 6.545], [10.251, 2.149, 12.365], [1.372, 5.72, 10.16], [5.533, 2.681, 6.883], [7.373, 4.471, 6.243], [2.384, 2.802, 9.098], [7.6, 10.15, 14.285], [9.31, 3.95, 10.57], [4.74, 5.857, 11.843], [10.433, 10.126, 8.773], [4.377, 9.738, 10.383], [8.682, 1.442, 9.895], [10.338, 9.801, 12.621], [3.426, 1.773, 9.921], [7.978, 7.532, 9.622], [9.747, 3.645, 5.594], [7.304, 3.575, 8.687], [9.928, 2.061, 5.974], [7.186, 7.547, 15.182], [8.475, 8.037, 12.978], [4.35, 5.27, 9.003], [6.373, 3.944, 7.393], [2.12, 7.634, 11.221], [0.784, 9.171, 7.761], [3.167, 4.187, 8.883], [1.611, 5.985, 11.831], [0.928, 4.342, 12.211], [6.188, 0.344, 5.864], [8.029, 0.079, 7.709], [1.421, 7.861, 8.447], [0.156, 3.274, 11.254], [2.064, 2.247, 7.635], [4.922, 0.519, 8.216], [6.404, 0.399, 13.461], [10.311, 8.581, 6.624], [8.949, 4.845, 6.375], [3.718, 6.763, 9.082], [9.384, 8.674, 15.523], [5.761, 5.293, 12.945], [8.531, 4.531, 9.264], [4.646, 0.72, 9.762], [1.906, 10.106, 7.078], [2.13, 1.106, 6.502], [7.539, 1.029, 10.983], [5.07, 1.144, 6.716], [5.334, 5.141, 7.734], [5.446, 8.799, 11.188], [3.448, 6.323, 17.085], [6.072, 1.232, 10.356], [7.893, 5.925, 9.827], [7.746, 10.481, 6.104], [3.649, 1.097, 5.918], [9.071, 6.394, 5.87], [5.101, 5.106, 10.438], [5.301, 1.08, 14.382], [9.815, 1.931, 7.603], [0.899, 1.515, 5.503], [5.792, 9.753, 12.473], [9.45, 4.824, 7.932], [9.256, 0.728, 8.542], [8.181, 7.773, 8.03], [7.981, 8.925, 5.664], [0.599, 6.53, 13.03], [7.261, 1.572, 12.538], [8.751, 1.072, 5.386], [8.157, 8.637, 14.48], [6.624, 8.261, 10.166], [1.07, 2.787, 10.018], [2.432, 7.698, 15.023], [7.102, 9.056, 22.184], [5.341, 7.369, 17.075], [8.852, 6.472, 21.086], [5.349, 1.22, 21.083], [3.677, 4.938, 18.547], [5.35, 6.47, 21.087], [4.821, 6.584, 15.146], [7.166, 4.695, 18.472], [1.489, 2.399, 14.759], [8.927, 2.248, 17.054], [9.122, 8.984, 18.332], [1.848, 10.351, 22.554], [7.364, 3.477, 16.72], [0.105, 5.063, 20.606], [1.786, 5.694, 18.966], [0.101, 9.059, 22.185], [1.85, 6.47, 21.09], [0.097, 10.313, 20.601], [1.679, 1.21, 18.857], [3.191, 3.402, 17.384], [3.598, 10.308, 20.599], [0.101, 3.807, 22.187], [7.101, 2.333, 20.795], [1.848, 2.657, 22.611], [5.292, 6.329, 18.894], [8.623, 7.494, 17.046], [2.458, 5.054, 14.955], [8.8, 6.278, 18.894], [8.852, 7.908, 22.612], [0.31, 3.568, 16.99], [5.35, 10.349, 22.556], [7.253, 10.287, 18.494], [0.101, 7.589, 20.795], [8.467, 4.905, 14.052], [7.006, 5.966, 16.896], [8.848, 10.349, 22.56], [0.156, 1.016, 14.033], [8.852, 1.221, 21.085], [3.601, 9.056, 22.184], [0.171, 10.233, 18.493], [1.85, 7.91, 22.614], [3.268, 0.86, 16.366], [0.078, 0.822, 16.74], [7.102, 10.306, 20.6], [3.6, 7.583, 20.798], [5.498, 0.791, 18.819], [4.257, 9.005, 17.013], [4.832, 7.464, 11.802], [6.582, 5.336, 14.788], [0.1, 2.341, 20.792], [1.784, 2.083, 16.963], [10.072, 6.055, 16.615], [7.101, 7.583, 20.796], [8.847, 5.099, 22.557], [2.499, 9.38, 16.119], [8.912, 1.028, 18.914], [1.473, 9.0, 17.713], [5.35, 2.657, 22.609], [3.596, 5.056, 20.604], [10.44, 5.075, 18.395], [5.3, 3.871, 15.172], [7.098, 5.057, 20.601], [3.599, 2.334, 20.796], [5.348, 5.098, 22.559], [3.599, 3.805, 22.187], [8.852, 2.658, 22.613], [1.848, 1.222, 21.081], [8.925, 3.678, 18.663], [5.351, 7.908, 22.61], [7.1, 3.805, 22.185], [1.85, 5.1, 22.566], [1.292, 8.466, 13.287], [7.372, 0.894, 16.835], [0.232, 4.576, 14.683], [6.828, 8.501, 17.737], [8.251, 2.938, 13.513], [1.718, 10.271, 14.442], [9.27, 8.003, 10.555], [3.196, 5.487, 12.283], [9.117, 6.248, 12.606], [3.881, 10.218, 18.704], [3.248, 1.049, 14.368], [5.356, 2.185, 16.663], [5.424, 3.732, 18.539], [9.322, 2.308, 14.968], [3.869, 4.247, 13.899]]}, "structure_after_r2SCAN": {"cell_angstrom": [10.5, 10.5, 28.0], "elements": "Si O Si Si Si O O O O Si O O Si O O O O O Si O O Si O O Si Si O Si O Si O O O O Si O O Si O Si O O O Si Si O Si Si Si O Si O O O Si O O O O O O O O Si O O O O O Si O O O Hf Hf Hf Hf Hf Hf O Hf O Hf O O O O O Hf Hf O O O O Hf O O O Hf O O O O O Hf O O O O Hf Hf Hf Hf O O O O O O O O Hf O Hf O O O Hf O O O O Hf O O O O Hf O Hf O O Hf O Li O Th O Li O O O Li Li Li Th O O Li", "tags": "111101100011101111100011001001100010010001111001001111000110010000110111121221211111212122211222211112121211212212112211112112211122112222221222111111111111111", "positions_angstrom": [[9.17, 9.022, 11.748], [8.095, 10.058, 11.153], [3.36, 6.319, 15.174], [2.186, 7.09, 9.653], [8.864, 7.868, 6.545], [10.22, 2.126, 12.269], [1.39, 5.715, 10.111], [5.533, 2.681, 6.883], [7.373, 4.471, 6.243], [2.384, 2.802, 9.098], [7.83, 10.283, 14.092], [9.33, 3.981, 10.562], [4.824, 5.792, 11.817], [10.433, 10.126, 8.773], [4.386, 9.719, 10.399], [8.68, 1.504, 9.848], [10.363, 9.767, 12.495], [3.413, 1.76, 9.922], [7.968, 7.506, 9.602], [9.747, 3.645, 5.594], [7.304, 3.575, 8.687], [9.928, 2.061, 5.974], [7.112, 7.92, 15.215], [8.413, 8.048, 12.872], [4.35, 5.27, 9.003], [6.373, 3.944, 7.393], [2.156, 7.61, 11.208], [0.784, 9.171, 7.761], [3.167, 4.187, 8.883], [1.664, 5.925, 11.771], [1.044, 4.261, 12.116], [6.188, 0.344, 5.864], [8.029, 0.079, 7.709], [1.421, 7.861, 8.447], [0.166, 3.251, 11.194], [2.064, 2.247, 7.635], [4.922, 0.519, 8.216], [6.502, 0.399, 13.356], [10.311, 8.581, 6.624], [8.949, 4.845, 6.375], [3.718, 6.763, 9.082], [9.514, 8.599, 15.28], [5.911, 5.143, 12.786], [8.526, 4.529, 9.256], [4.632, 0.7, 9.76], [1.906, 10.106, 7.078], [2.13, 1.106, 6.502], [7.536, 1.033, 10.898], [5.07, 1.144, 6.716], [5.334, 5.141, 7.734], [5.469, 8.754, 11.17], [3.584, 6.399, 16.81], [6.056, 1.234, 10.317], [7.869, 5.907, 9.818], [7.746, 10.481, 6.104], [3.649, 1.097, 5.918], [9.071, 6.394, 5.87], [5.138, 5.077, 10.388], [5.353, 0.964, 14.282], [9.815, 1.931, 7.603], [0.899, 1.515, 5.503], [5.907, 9.7, 12.425], [9.45, 4.824, 7.932], [9.256, 0.728, 8.542], [8.181, 7.773, 8.03], [7.981, 8.925, 5.664], [0.588, 6.446, 12.918], [7.272, 1.601, 12.429], [8.751, 1.072, 5.386], [8.203, 8.724, 14.358], [6.616, 8.24, 10.114], [1.034, 2.749, 9.944], [2.7, 7.685, 14.654], [7.197, 8.993, 21.879], [5.515, 7.401, 16.725], [8.947, 6.409, 20.78], [5.444, 1.158, 20.777], [3.759, 4.952, 18.234], [5.445, 6.407, 20.781], [4.989, 6.382, 14.883], [7.186, 4.701, 18.174], [1.572, 2.355, 14.53], [8.94, 2.232, 16.761], [9.229, 8.973, 18.036], [1.944, 10.288, 22.248], [7.352, 3.482, 16.305], [0.2, 5.001, 20.301], [1.869, 5.682, 18.655], [0.196, 8.996, 21.88], [1.945, 6.408, 20.784], [0.192, 10.25, 20.296], [1.734, 1.183, 18.561], [3.228, 3.38, 17.154], [3.694, 10.245, 20.293], [0.196, 3.744, 21.882], [7.197, 2.27, 20.49], [1.943, 2.594, 22.305], [5.437, 6.245, 18.576], [8.7, 7.475, 16.816], [2.48, 5.04, 14.815], [8.88, 6.243, 18.622], [8.947, 7.845, 22.307], [0.36, 3.525, 16.772], [5.445, 10.286, 22.25], [7.356, 10.221, 18.234], [0.197, 7.526, 20.489], [8.518, 4.847, 13.852], [7.139, 5.938, 16.548], [8.944, 10.287, 22.254], [0.202, 0.946, 13.934], [8.947, 1.158, 20.779], [3.696, 8.994, 21.878], [0.276, 10.215, 18.17], [1.945, 7.848, 22.308], [3.316, 0.827, 16.139], [0.111, 0.794, 16.395], [7.198, 10.244, 20.294], [3.695, 7.52, 20.492], [5.579, 0.725, 18.554], [4.462, 9.046, 16.659], [4.894, 7.409, 11.804], [6.59, 4.946, 14.676], [0.195, 2.278, 20.487], [1.842, 2.078, 16.688], [10.155, 6.032, 16.376], [7.196, 7.52, 20.49], [8.942, 5.036, 22.251], [2.672, 9.331, 15.804], [9.016, 0.993, 18.621], [1.615, 9.014, 17.394], [5.446, 2.594, 22.304], [3.692, 4.993, 20.298], [10.51, 5.031, 18.127], [5.146, 3.635, 14.899], [7.193, 4.994, 20.296], [3.695, 2.271, 20.49], [5.444, 5.035, 22.254], [3.694, 3.742, 21.881], [8.947, 2.595, 22.307], [1.943, 1.16, 20.776], [8.912, 3.658, 18.33], [5.446, 7.845, 22.304], [7.196, 3.742, 21.879], [1.945, 5.037, 22.26], [1.44, 8.482, 12.978], [7.422, 0.855, 16.587], [0.236, 4.596, 14.5], [6.913, 8.369, 17.747], [8.478, 2.896, 13.182], [1.829, 10.239, 14.191], [9.279, 7.96, 10.499], [3.259, 5.44, 12.226], [9.024, 6.226, 12.472], [3.98, 10.12, 18.409], [3.271, 1.074, 14.154], [5.364, 2.051, 16.48], [5.49, 3.684, 18.24], [9.383, 2.342, 14.758], [3.657, 4.028, 13.733]]}, "run_times": ["melt and quench of 2 cells with the learned potential PET-MAD, 64 runs (159 atoms): 2,558 to 6,768 s each on 4 vCPUs (AMD EPYC, Intel Xeon).", "r²SCAN relaxation, 128 runs (159 atoms): 116 to 1,027 s each on 16 vCPUs (AMD EPYC, Intel Xeon).", "HSE06 single point, 4 runs (159 atoms): 545 to 753 s each on 16 vCPUs (Intel Xeon)."]}